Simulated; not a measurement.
{"series": "Grain boundaries in Pt (fcc): the misorientation of the (113) twin, on other planes through [1-10]", "what_changes": "the plane's inclination to (113)", "about": "These values are gathered from the members' own records, and the series may have further members that aren't given here. A pair of members is compared in the methods that have both. The methods disagree on it if two put it in opposite orders, each by more than any stated margin, and it's otherwise too close to tell if one is within that margin. Signs are counted likewise. A percentage is null where the mean size is within the margin. Agreement between methods doesn't show that they're right.", "quantities": [{"quantity": "the boundary's energy, in J/m²", "methods_and_checks": ["DFT at 0 K in the DFT code, on the lowest form that a search with potentials found, but for any that was set aside. The parted faces keep the boundary's repeat, with no larger reconstruction, and may keep part of the boundary. This sort missed its lab check, of clean boundaries in metals. The median of three of our higher-energy boundaries stood for a polycrystal. The energies were measured hot, and ours are at 0 K. Works of separation are unchecked."], "members": [{"member": "0.0°, Σ11 (113)[1-10] symmetric tilt boundary"}, {"member": "54.7°, Σ11 (441)/(-2-25)[1-10] asymmetric tilt boundary"}, {"member": "70.5°, Σ11 (77-1)/(-5-57)[1-10] asymmetric tilt boundary"}, {"member": "90.0°, Σ11 (332)[1-10] symmetric tilt boundary"}]}, {"quantity": "the work of separation, in J/m²", "methods_and_checks": ["DFT at 0 K in the DFT code, on the lowest form that a search with potentials found, but for any that was set aside. The parted faces keep the boundary's repeat, with no larger reconstruction, and may keep part of the boundary. This sort missed its lab check, of clean boundaries in metals. The median of three of our higher-energy boundaries stood for a polycrystal. The energies were measured hot, and ours are at 0 K. Works of separation are unchecked."], "members": [{"member": "0.0°, Σ11 (113)[1-10] symmetric tilt boundary"}, {"member": "54.7°, Σ11 (441)/(-2-25)[1-10] asymmetric tilt boundary"}, {"member": "70.5°, Σ11 (77-1)/(-5-57)[1-10] asymmetric tilt boundary"}, {"member": "90.0°, Σ11 (332)[1-10] symmetric tilt boundary"}]}, {"quantity": "the excess volume, in Å³/Å²", "methods_and_checks": ["DFT at 0 K in the DFT code, on the lowest form that a search with potentials found, but for any that was set aside. The parted faces keep the boundary's repeat, with no larger reconstruction, and may keep part of the boundary. This sort missed its lab check, of clean boundaries in metals. The median of three of our higher-energy boundaries stood for a polycrystal. The energies were measured hot, and ours are at 0 K. Works of separation are unchecked."], "members": [{"member": "0.0°, Σ11 (113)[1-10] symmetric tilt boundary"}, {"member": "54.7°, Σ11 (441)/(-2-25)[1-10] asymmetric tilt boundary"}, {"member": "70.5°, Σ11 (77-1)/(-5-57)[1-10] asymmetric tilt boundary"}, {"member": "90.0°, Σ11 (332)[1-10] symmetric tilt boundary"}]}]}